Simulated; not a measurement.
{"formula": "Ba3Er4O9", "space_group": "R32", "property": "lattice thermal conductivity", "of": {"temperature_K": 600}, "method": {"name": "the phonons' Boltzmann equation by relaxation times, with three-phonon and isotope scattering, and wave-like tunnelling between branches, on forces from r²SCAN", "program": "Our DFT code and phono3py 4.13, with our own scripts for the force constants", "known_error": "In our tests near 300 K, some in PBEsol, crystals that were too anharmonic for this method or had imaginary modes came out at 0.3 to 4 times the measured value."}, "notes": ["Wavevectors q are in the reciprocal axes of the conventional cell.", "Our tests of these vibrations against measurement had no crystal with a partly filled 4f shell in the core.", "The remaining notes are on the crystal's structure and ground state.", "A measured crystal that otherwise matches it is reported with a distortion to a lower symmetry, which the calculated one lacks.", "Er is calculated as trivalent, with its 4f electrons held in the core, so their moment and levels are left out. Its PAW file is pslibrary's, regenerated with an added f projector that was set by agreement with VASP.", "The gap in r²SCAN is usually too narrow, but the 4f levels that are left out, above all Pr's and Tb's, can really lie inside a wide gap, and make the real one narrower still."], "caution": "Some of these results are doubtful; see the notes after them.", "structure": {"cell": {"a": 6.041, "c": 25.128}, "sites": [["Ba", "3a", 0, 0, 0], ["Ba", "6c", 0, 0, 0.4177], ["Er", "6c", 0, 0, 0.1569], ["Er", "6c", 0, 0, 0.2819], ["O", "9d", 0.5569, 0, 0], ["O", "18f", 0.0132, 0.4536, 0.4438]], "relaxed_in": "r²SCAN", "starting_structure": "a measured one from the Crystallography Open Database"}, "values": {"conductivity_W_per_m_K": null}, "ground_state": {"method": "r²SCAN", "program": "our DFT code", "energy_above_hull_meV_per_atom": 11, "magnetic_order_without_4f_moments": "none"}, "notes_on_the_results": {"notes": ["The conductivity isn't settled, since the fitted force constants give imaginary phonons, among them one of 11i cm⁻¹ at q = (0, 1/2, 1) (in the Brillouin zone of R32), moving the atoms mostly along c, with 94% of its kinetic energy on Ba (86% on Ba1), so the crystal may be unstable at 0 K in this method, though the error from the fit or the k-points can be as large in a soft mode.", "With the imaginary modes simply left out, phono3py gives 0.98 W/(m K) at 600 K, as a mean over directions, with principal values from 0.97 to 0.98. That is by relaxation times and tunnelling, and without four-phonon scattering. It may be far off, and counts as no value. In our test in DFT, five real crystals with modes of up to 110i cm⁻¹ came out at 0.3 to 1.9 times their measured conductivities.", "The 4f levels that are held in the core, which scatter phonons in a real crystal, are left out. An element's sites are numbered in the order in which the structure lists them.", "In its harmonic spectrum, by frozen waves, a mode at Γ or on the zone's boundary is too soft, beside the calculation's noise, to be sure of its frequency or that it's real.", "The remaining notes are on the crystal's structure and ground state.", "The crystal's relaxation began in space group R3 with 16 atoms in the primitive cell, and ended within 0.03 Å of the higher symmetry of space group R32."]}, "run_times": {"this_property": ["Drawing of randomly displaced supercells: 3 s on 4 vCPUs (AMD EPYC).", "Our DFT code, r²SCAN single point, 70 runs: from 10 s (64 atoms, 4 k-points) to 28 s (80 atoms, 2×2×2 k-mesh) on 16 vCPUs (AMD EPYC), summing to 17 min.", "Our DFT code, r²SCAN single point, 20 runs: from 16 s (48 atoms, 4 k-points) to 39 s (80 atoms, 2 k-points) on 4 vCPUs (AMD EPYC), summing to 8.4 min.", "Our DFT code, r²SCAN DFPT permittivity and Born charges with their ground state (16 atoms, 49 k-points, 64-point k-mesh for the field's response in a reduced basis): 2.7 min on 16 vCPUs (AMD EPYC).", "phono3py, harmonic phonons, after a fit of force constants to given forces (16 atoms, 441 q-points): 73 s on 16 vCPUs (AMD EPYC).", "phono3py, phonon Boltzmann transport by relaxation times with three-phonon scattering, after a fit of force constants to given forces (16 atoms, 441 q-points): 2.1 min on 16 vCPUs (AMD EPYC).", "Together these used 6.6 vCPU-hours."]}}